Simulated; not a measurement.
{"formula": "LaPd2ZnAl", "space_group": "P4/nmm", "property": "Bader charges", "method": {"name": "r²SCAN, with Bader's analysis of the density", "program": "our DFT code", "known_error": "In our tests on over 100 crystals, our DFT code's and VASP's mean charges of an element differed by 0.01 e in the median, and by about 0.3 e at most, in perchlorates, where our DFT code's match a calculation with all the electrons."}, "notes": ["Sites are numbered by element in the order of the structure's list, and are given only where an element's atoms differ by 0.05 e or more.", "A Bader charge is not an oxidation state: in a salt it's usually smaller, and in an alloy it also counts how the atoms share the space.", "Our own script averages the atoms' charges, and gives any maximum of the density on a bond between two like atoms of a non-metal or metalloid to those atoms.", "Electrons between the atoms, as in an electride, count as an atom's unless the density has a maximum there."], "structure": {"origin_choice": 2, "cell": {"a": 4.404, "c": 10.096}, "sites": [["La", "2c", 0.25, 0.25, 0.2515], ["Pd", "2a", 0.75, 0.25, 0], ["Pd", "2c", 0.25, 0.25, 0.6327], ["Zn", "2b", 0.75, 0.25, 0.5], ["Al", "2c", 0.25, 0.25, 0.8814]], "relaxed_in": "r²SCAN", "starting_structure": "a calculated one, made by putting other elements into a structure from the Materials Project or the Crystallography Open Database and relaxing it with the learned potential PET-OMat"}, "values": {"mean_charges_e": {"La": 1.59, "Pd": -1.58, "Zn": 0.07, "Al": 1.51}, "charges_of_unlike_sites_e": {"Pd1": -1.77, "Pd2": -1.39}, "mean_basin_volumes_Å3": {"La": 22.3, "Pd": 25.4, "Zn": 15.8, "Al": 9.2}}, "ground_state": {"method": "r²SCAN", "program": "our DFT code", "energy_above_hull_meV_per_atom": 12, "magnetic_order": "none"}, "run_times": {"this_property": ["Our DFT code, r²SCAN single point with Bader charges (10 atoms, 432 k-points): 28 s on 4 vCPUs (AMD EPYC)."]}}